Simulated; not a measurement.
{"formula": "Ca3TeO4Br2", "space_group": "Amm2", "property": "elastic stiffness", "method": {"name": "r²SCAN, from the stresses under strains of about 1% with the atoms relaxed, at 0 K", "program": "dft", "known_error": "In our tests of r²SCAN on semiconductors and insulators without moments, the bulk modulus was typically 6% from the measured one (167 crystals), and the shear modulus 4%, mostly too high (57)."}, "notes": ["The constants are the independent ones, in Voigt's notation, with x along a and y in the plane of a and b.", "The first three moduli are a polycrystal's, as Hill's means of Reuss's and Voigt's bounds, and they give the sound speeds and the Debye temperature. The hydrostatic bulk modulus is a single crystal's, in the limit of zero pressure. The minimum conductivity is Cahill's estimate of what vibrations alone would carry in the same solid fully disordered, at high temperature, and isn't the crystal's.", "An elastically stable crystal can still have unstable vibrations.", "The values leave out spin–orbit coupling.", "The remaining notes are on the crystal's structure and ground state.", "The gap in r²SCAN is typically 20 to 30% too narrow, by our tests."], "caution": "Some of these results are doubtful; see the notes after them.", "values": {"bulk_modulus_GPa": 42.1, "shear_modulus_GPa": 15.0, "young_modulus_GPa": 40.3, "poisson_ratio": 0.34, "elastically_stable": true, "elastic_constants_GPa": {"C11": 135, "C12": 24.4, "C13": 16.7, "C22": 126, "C23": 15.1, "C33": 48.8, "C44": 2.6, "C55": 1.9, "C66": 36.9}, "density_g_per_cm3": 4.1, "hydrostatic_bulk_modulus_GPa": 37.3, "bulk_modulus_bounds_GPa": [37.3, 46.9], "shear_modulus_bounds_GPa": [4.9, 25.2], "universal_anisotropy_index": 21, "bulk_over_shear_modulus": 2.8, "young_moduli_along_x_y_z_GPa": [126, 118, 45.5], "linear_compressibilities_along_x_y_z_per_TPa": [4.35, 5.01, 17.5], "longitudinal_sound_speed_km_per_s": 3.89, "transverse_sound_speed_km_per_s": 1.91, "mean_sound_speed_km_per_s": 2.15, "debye_temperature_K": 239, "minimum_lattice_thermal_conductivity_W_per_m_K": 0.6}, "structure": {"cell": {"a": 5.499, "b": 5.511, "c": 12.599}, "sites": [["Ca", "2a", 0, 0, 0], ["Ca", "2a", 0, 0, 0.325], ["Ca", "2b", 0.5, 0, 0.504], ["Te", "2b", 0.5, 0, 0.8449], ["Br", "2a", 0, 0, 0.637], ["Br", "2b", 0.5, 0, 0.1494], ["O", "8f", 0.2655, 0.2346, 0.9059]], "relaxed_in": "r²SCAN", "starting_structure": "a calculated one, made by putting other elements into a structure from the Materials Project or the Crystallography Open Database and relaxing it with the learned potential PET-OMat"}, "ground_state": {"method": "r²SCAN", "program": "dft", "energy_above_hull_meV_per_atom": 0, "magnetic_order": "none"}, "notes_on_the_results": {"notes": ["The crystal is so anisotropic that its polycrystal's shear modulus, and what follows from that, is only a rough guide."]}, "run_times": {"this_property": ["r²SCAN relaxation in a fixed cell for the elastic constants, 6 runs (10 atoms, 120 k-points): from 16 s to 52 s (both of those: 5 steps) on 16 vCPUs (Intel Xeon), summing to 2.7 min.", "r²SCAN relaxation in a fixed cell for the elastic constants (10 atoms, 120 k-points, 1 step): 9 s on 4 vCPUs (AMD EPYC).", "Together these used 43 vCPU-minutes."]}}